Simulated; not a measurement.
{"formula": "La4ScSb5", "space_group": "I4/mmm", "property": "relaxed structure and formation energy", "method": {"name": "r²SCAN+rVV10", "program": "dft"}, "notes": ["A learned potential took the relaxation's first steps, and DFT finished it. No distortion of lower symmetry was looked for, except any that an order of spins or orbitals brings, so the crystal may be unstable against one.", "The values with spin–orbit coupling rest on a further run, with no atom moved. All the others leave it out.", "The hull is built from a list of measured and predicted phases of these elements, in the same method. Most of those were relaxed by a learned potential and then loosely by DFT, which in a few left the potential's cell as it was.", "In our tests the cohesive energies of 22 transition metals missed by 0.4 eV per atom on average, and a compound carries its elements' errors in proportion.", "The states at the Fermi level are averaged over about 0.1 eV.", "A label such as La1 counts that element's sites, in the structure's order.", "The formation energy is relative to double hcp La, hcp Sc (ferromagnetic in r²SCAN+rVV10, unlike the real metal; the moments lower that metal by about 40 meV per Sc atom) and rhombohedral Sb.", "Our list of phases has no other structure of this formula, so none was compared."], "values": {"formation_energy_eV_per_atom": -1.38, "energy_above_hull_meV_per_atom": 62, "cohesive_energy_eV_per_atom": 4.89, "band_gap_eV": 0.0, "states_at_fermi_level_per_eV_per_atom": 0.1, "unenhanced_sommerfeld_coefficient_mJ_per_K2_per_mol_of_atoms": 0.24, "density_g_per_cm3": 6.06, "volume_Å3_per_atom": 33.12, "magnetic_order": "none", "formation_energy_with_spin_orbit_eV_per_atom": -1.386, "band_gap_with_spin_orbit_eV": 0.0, "states_at_fermi_level_with_spin_orbit_per_eV_per_atom": 0.11, "dimensions_of_bonding": 3, "is_polar": false, "nearest_neighbours_Å": {"Sc–Sb": 3.0, "La–Sb": 3.12}, "neighbours": {"La1": "6 Sb (4 at 3.22, 1 at 3.27 and 1 at 3.32 Å) [octahedron]", "La2": "6 Sb (1 at 3.12, 4 at 3.22 and 1 at 3.26 Å) [octahedron]", "Sc": "6 Sb (2 at 3.00 and 4 at 3.22 Å) [octahedron]", "Sb1": "2 La at 3.12 Å and 4 Sc at 3.22 Å", "Sb2": "1 Sc at 3.00 Å and 5 La (4 at 3.22 and 1 at 3.32 Å)", "Sb3": "6 La (4 at 3.22, 1 at 3.26 and 1 at 3.27 Å) [octahedron]"}, "lowest_mixture_of_other_formulas": [{"formula": "LaSb", "space_group": "Fm-3m", "share_of_atoms": 0.8, "formation_energy_eV_per_atom": -1.52, "structure_is_from": "the Materials Project"}, {"formula": "ScSb", "space_group": "Fm-3m", "share_of_atoms": 0.2, "formation_energy_eV_per_atom": -1.13, "structure_is_from": "the Materials Project"}], "energy_above_that_mixture_meV_per_atom": 62}, "structure": {"cell": {"a": 4.555, "c": 31.933}, "sites": [["La", "4e", 0, 0, 0.1979], ["La", "4e", 0, 0, 0.4023], ["Sc", "2a", 0, 0, 0], ["Sb", "2b", 0, 0, 0.5], ["Sb", "4e", 0, 0, 0.0938], ["Sb", "4e", 0, 0, 0.3002]], "relaxed_in": "r²SCAN+rVV10", "before_relaxation": {"source": "a calculated one from the Alexandria database", "space_group": "I4/mmm", "cell": {"a": 4.564, "c": 31.987}, "sites": [["La", "4e", 0, 0, 0.1978], ["La", "4e", 0, 0, 0.4021], ["Sc", "2a", 0, 0, 0], ["Sb", "2b", 0, 0, 0.5], ["Sb", "4e", 0, 0, 0.0939], ["Sb", "4e", 0, 0, 0.3002]]}}, "notes_on_the_results": {"notes": ["No lower state came from starting with parallel spins.", "It has no gap, as the valence and conduction bands overlap, by at least 0.38 eV.", "With spin–orbit coupling it has no gap, as the valence and conduction bands overlap by at least 0.25 eV. Without it there is none, as they overlap by at least 0.38 eV. The two overlaps come from different k-points, so a change in them needn't all be the coupling's."], "on_the_method": {"known_error": "On compounds with a large volume per atom in our tests, it missed measured formation enthalpies by 0.06 eV per atom and volumes by 1.7% on average. Its competing phases and elements may have used any of our builds. Put on one zero, their energies agreed within 0.13 meV per atom in nine of ten, but about one magnetic run in fifty ended in another state."}}, "run_times": {"relaxation_and_ground_state": ["The learned potential PET-MAD, first guess at the structure, which DFT may not use (10 atoms): 19 s on 4 vCPUs (AMD EPYC).", "r²SCAN+rVV10 single point, 5 runs (10 atoms): from 10 s (128 k-points, light settings) to 21 s (128 k-points, spin-polarised, light settings) on 4 vCPUs (AMD EPYC), summing to 83 s.", "r²SCAN+rVV10 relaxation (10 atoms, 128 k-points, 5 steps): 12 s on 16 vCPUs (AMD EPYC).", "r²SCAN+rVV10 single point with band energies, 2 runs (10 atoms, 144 k-points): 16 s (bands at 91 k-points) and 28 s (bands at 218 k-points) on 16 vCPUs (AMD EPYC).", "r²SCAN+rVV10 single point with band energies (10 atoms, 144 k-points, bands at 7 k-points): 17 s on 4 vCPUs (AMD EPYC).", "r²SCAN+rVV10 single point with density of states (10 atoms, 81 k-points, 648-point k-mesh for the density of states): 12 s on 16 vCPUs (AMD EPYC).", "r²SCAN+rVV10+SOC single point with density of states (10 atoms, 81 k-points, 648-point k-mesh for the density of states): 42 s on 16 vCPUs (AMD EPYC).", "r²SCAN+rVV10+SOC single point with band energies (10 atoms, 81 k-points, bands at 10 k-points): 15 s on 16 vCPUs (AMD EPYC).", "Together these used 41 vCPU-minutes."]}}